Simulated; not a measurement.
{"formula": "TaMnCoAl", "space_group": "F-43m", "property": "lattice thermal conductivity", "of": {"temperature_K": 300}, "method": {"name": "the phonons' Boltzmann equation with three-phonon, four-phonon and isotope scattering, and wave-like tunnelling between branches, on forces from r²SCAN", "program": "The DFT code, phono3py 4.13 and FourPhonon 1.3, with our own scripts for the force constants", "known_error": "In our test of r²SCAN near 300 K on 44 crystals that are bonded in three dimensions, it lay typically 13% above single crystals' measured values and 50% above polycrystals', and one in ten was off by a factor of 2."}, "notes": ["The conductivity is a mean over directions, for the perfect lattice as it is at 0 K, whether or not that survives to this temperature.", "The force constants were fitted to the forces in 84 randomly displaced supercells, with Born charges found by perturbation theory with r²SCAN.", "The strongest bonds set the cubic forces' share, which says little of a loosely held atom.", "The carriers' medians are weighted by the heat that each mode carries, and that of the free path needn't be the product of the other two. These medians follow whichever modes still carry the heat, so more scattering can raise them.", "Branches are counted from the lowest at each wavevector.", "The phonons' mesh has 3,375 wavevectors, and a listed mode's share of the heat is that of all its equivalent wavevectors together. The modes nearest Γ also stand for the longer waves that the mesh misses, so their shares, and those of the lowest frequencies, depend on the mesh.", "The grains' walls are taken to scatter every phonon.", "The crystal is taken as perfectly ordered, and any mixing of its elements on one kind of site, as in a solid solution, would usually lower the conductivity, and greatly if their masses differ widely.", "Wavevectors q are in the reciprocal axes of the conventional cell.", "The values leave out spin–orbit coupling.", "The remaining notes are on the crystal's structure and ground state.", "r²SCAN puts the magnetic metals Cr, Fe and Co too low in energy beside many of their compounds, so one that has been made can seem unstable, most of all where that element is among its competing phases.", "In an intermetallic compound, boride, carbide or silicide of a transition metal, the gap in r²SCAN can be too wide as well as too narrow."], "values": {"conductivity_W_per_m_K": 27, "isotopically_pure_conductivity_W_per_m_K": 27, "conductivity_in_100_nm_grains_W_per_m_K": 12, "frequency_below_which_heat_is_carried_in_100_nm_grains_cm-1": {"50%": 113, "90%": 265}, "percent_of_heat_by_the_lowest_three_branches_in_100_nm_grains": 83, "lattice_thermal_diffusivity_mm2_per_s": 9.4, "isochoric_heat_capacity_MJ_per_m3_K": 2.85, "heat_carriers": {"median_free_path_nm": 130, "median_speed_km_per_s": 3.5, "median_lifetime_ps": 34, "percent_of_heat_capacity_that_carries_half_the_heat": 0.97}, "frequency_below_which_heat_is_carried_cm-1": {"50%": 77, "90%": 161}, "percent_of_heat_by_frequency_cm-1": {"0 to 50": 35, "50 to 100": 30, "100 to 150": 22, "150 to 200": 4, "200 to 250": 1, "250 to 300": 6, "over 300": 1}, "percent_of_heat_by_branch": {"1": 26, "2": 26, "3": 40, "4": 0, "5": 0, "6": 0, "7 to 12": 8}, "modes_that_carry_the_most_heat": [{"branch": 3, "at": "q = (1/15, 1/15, 1/15)", "equivalent_wavevectors": 8, "frequency_cm-1": 41, "speed_km_per_s": 6.2, "lifetime_ps": 240, "percent_of_heat": 11.8}, {"branch": 3, "at": "q = (2/15, 0, 0)", "equivalent_wavevectors": 6, "frequency_cm-1": 47, "speed_km_per_s": 6.1, "lifetime_ps": 100, "percent_of_heat": 3.4}, {"branch": 3, "at": "q = (2/15, 2/15, 0)", "equivalent_wavevectors": 12, "frequency_cm-1": 66, "speed_km_per_s": 5.9, "lifetime_ps": 61, "percent_of_heat": 3.2}, {"branch": 3, "at": "q = (1/5, 1/15, 1/15)", "equivalent_wavevectors": 24, "frequency_cm-1": 77, "speed_km_per_s": 5.7, "lifetime_ps": 34, "percent_of_heat": 3.1}, {"branch": 2, "at": "q = (2/15, 2/15, 0)", "equivalent_wavevectors": 12, "frequency_cm-1": 39, "speed_km_per_s": 3.6, "lifetime_ps": 150, "percent_of_heat": 2.9}, {"branch": 1, "at": "q = (1/5, 1/15, 1/15)", "equivalent_wavevectors": 24, "frequency_cm-1": 46, "speed_km_per_s": 3.5, "lifetime_ps": 82, "percent_of_heat": 2.8}, {"branch": 2, "at": "q = (1/5, 1/15, 1/15)", "equivalent_wavevectors": 24, "frequency_cm-1": 46, "speed_km_per_s": 3.6, "lifetime_ps": 76, "percent_of_heat": 2.8}, {"branch": 1, "at": "q = (2/15, 2/15, 0)", "equivalent_wavevectors": 12, "frequency_cm-1": 39, "speed_km_per_s": 3.5, "lifetime_ps": 120, "percent_of_heat": 2.3}], "heat_capacity_weighted_anharmonic_linewidth_percent_of_frequency": 0.42, "cubic_forces_at_classical_thermal_displacements_percent_of_harmonic": 9, "four_phonon_percent_of_heat_carrying_phonons_scattering": 1, "tunnelling_percent_of_conductivity": 0}, "structure": {"cell": {"a": 5.898}, "sites": [["Ta", "4a", 0, 0, 0], ["Mn", "4c", 0.25, 0.25, 0.25], ["Co", "4d", 0.75, 0.75, 0.75], ["Al", "4b", 0.5, 0.5, 0.5]], "relaxed_in": "r²SCAN", "starting_structure": "a calculated one from the Open Quantum Materials Database"}, "ground_state": {"method": "r²SCAN", "program": "dft", "energy_above_hull_meV_per_atom": 59, "magnetic_order": "none"}, "notes_on_the_results": {"notes": ["The conductivity would be 2% higher without four-phonon scattering, and 4% lower in the relaxation-time approximation.", "Our own correction for the longest sound waves, which phono3py's mesh samples poorly, gives 12% of the conductivity.", "By the fitted force constants, the lowest optical mode at Γ is 214 cm⁻¹, with 42% of its kinetic energy on Ta, 36% on Co and 18% on Mn; and the lowest mode of the waves that double the cell, at L, is 127 cm⁻¹, moving the atoms mostly across the wavevector, with 86% of its kinetic energy on Ta. A mode can be low because its atoms are heavy, so these shares needn't show which atom is held most loosely.", "A separate calculation of its harmonic spectrum, by frozen waves, found no imaginary mode at its own wavevectors."]}, "run_times": {"this_property": ["Drawing of randomly displaced supercells: 1 s on 4 vCPUs (Intel Xeon).", "r²SCAN single point, 88 runs: from 8 s (16 atoms, 96 k-points) to 40 s (32 atoms, 120 k-points) on 16 vCPUs (AMD EPYC), summing to 25 min.", "r²SCAN DFPT permittivity and Born charges with their ground state (4 atoms, 9×9×9 k-mesh, further k-points of its own for the field's response): 15 s on 4 vCPUs (AMD EPYC).", "phono3py and FourPhonon, phonon Boltzmann transport with three-phonon scattering and randomly sampled four-phonon processes, after a fit of force constants to given forces (4 atoms, 3,375 three-phonon q-points): 91 s on 16 vCPUs (AMD EPYC).", "Together these used 7.2 vCPU-hours."]}}